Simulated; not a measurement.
{"property": "binding energies and charge levels of a defect pair", "host": "wurtzite ZnO", "formula": "ZnO", "space_group": "P6_3mc", "defect": "Li on a site of Zn next to N on a site of O", "symbol": "Li_Zn–N_O", "method": "The defects' values and the gaps are calculated by DFT, and not measured. The main ones are the hybrid HSE06's, with PBE0's and r²SCAN's beside them where those were obtained. The program is the DFT code, a plane-wave PAW code, at 420 eV, with one mean-value k-point in each supercell. In every functional the cell is held at r²SCAN's lattice, and the host's sites and the distances between them are r²SCAN's. At each charge r²SCAN relaxed many starts in the small cell (sites, bonds made or broken, spins and random moves), and the best of those in the main cell. HSE06 then relaxed the best few at the charges that might be stable, with further starts where a carrier might settle on one atom. PBE0, whose gap is wider, relaxed HSE06's lowest states again. Charged cells have Kumagai and Oba's correction (Phys. Rev. B 89, 195205), by our own code, with the static permittivity. Band edges are the perfect crystal's in the same functional, a hybrid's from a coarse mesh plus r²SCAN's change to a fine one, and they aren't shifted to the measured gap. As a check of the size, r²SCAN's lowest structures were relaxed again in the large cell. There is no spin–orbit coupling, dispersion term or vibrational energy. Each run's spin is collinear and fixed. Open shells with no net spin were tried only on dangling bonds in a covalent crystal, or where some moments had turned over by themselves. Holes on separate anions were mostly tried only with parallel spins, so their net spin is undecided.", "known_error": "Against 60 measured levels of pairs, most of them in Si and none a deep one in an oxide, this method's HSE06 missed by 0.09 eV on average and by at most 0.42, so close levels or spins may be in the wrong order, and 14 of the 60 came out metastable or at or beyond a band's edge. Against 18 measured binding energies HSE06 missed by 0.21 eV on average and by at most 0.74, nearly always binding too strongly. Other functionals' values weren't checked against measurements. Levels in wide-gap oxides and nitrides are probably less sure, since they move with the share of exact exchange. The large cell moved about 95% of r²SCAN's levels and bindings by 0.09 eV or less, though it tends to move a layered host's further. Searching 61 defects again, with three times the random moves, found a lower state in HSE06 for 5 of them, by 0.2 to 0.5 eV, and at 7 of 183 stable charges.", "definitions": "The two parts are nearest neighbours of their kinds of site, and an interstitial lies beside its partner or on an atom beside it. A binding energy is the separate parts' energy less the pair's, so it's positive where they attract. At a fixed charge the parts share it in the cheapest way that their counted states allow, which may leave a hole (h⁺) or an electron (e⁻) to the crystal. At a given Fermi level each has its own stable charge, and electrons come and go at that level. A neutral defect is the lowest of its neutral state and its charged ones with their carriers given to the crystal, at the band's edge or self-trapped. Each charge has the lowest sites, shape and spin that were found for it, so a level may join states on unlike sites. Levels are thermodynamic. Stable charges, structures and unlabelled values are HSE06's. A level at or just beyond an edge is of a localised state, and may lie inside the real gap, above all where HSE06's is too narrow. Another functional's values are for the same charges, from its own valence band, and may lie outside its own gap. They're left out where no such state was obtained in it, or its lowest isn't counted. A state isn't counted if a carrier has over 30% of its weight spread on the far half of the atoms, so shallow, hydrogen-like levels are missing, and such a donor or acceptor shows as charged across the gap. Nor is one in which the host breaks down at an extreme charge, by joining its anions with more holes than the parts bring or by further atoms leaving their sites, though most that have a milder charge's shape do count, as do most pairs with v_O at +2. Such states weren't searched in full. A state's energy is its cell's less the perfect cell's, with its electrons exchanged at the valence band's top and no reservoir for its atoms. Its nearest atoms are in Å from its middle. An atom's moment is the spin in its share of the cell, which can be a neighbour's dangling bond's. A small v is a vacancy.", "notes_with_values_in_HSE06_unless_they_name_another_method": ["Some of these results are doubtful; see the notes after them."], "band_gap_eV": {"HSE06": 2.53, "PBE0": 3.21, "r2SCAN": 1.24}, "binding_energies": {"at_fixed_charge": [{"reaction": "Li_Zn(0) + N_O(+3) + h⁺ → Li_Zn–N_O(+4)", "binding_eV": {"HSE06": 2.95}}, {"reaction": "Li_Zn(-1) + N_O(+3) → Li_Zn–N_O(+2)", "binding_eV": {"HSE06": 2.25, "PBE0": 2.26, "r2SCAN": 2.19, "r2SCAN_in_the_large_cell": 2.17}}, {"reaction": "Li_Zn(-1) + N_O(0) → Li_Zn–N_O(-1)", "binding_eV": {"HSE06": 0.28, "PBE0": 0.29, "r2SCAN": 0.11, "r2SCAN_in_the_large_cell": 0.11}}], "by_fermi_level_in_HSE06": [{"fermi_level": "the valence band's top", "reaction": "Li_Zn(0) + N_O(+3) → Li_Zn–N_O(+4) + e⁻", "binding_eV": {"HSE06": 2.95}}, {"fermi_level": "mid-gap", "reaction": "Li_Zn(-1) + N_O(0) → Li_Zn–N_O(-1)", "binding_eV": {"HSE06": 0.28}}, {"fermi_level": "the conduction band's bottom", "reaction": "Li_Zn(-1) + N_O(-1) → Li_Zn–N_O(-1) + e⁻", "binding_eV": {"HSE06": -0.86}}], "between_neutral_defects_in_HSE06": {"binding_eV": {"HSE06": 1.07}, "with_their_carriers_in_the_crystal": []}}, "stable_charges_in_HSE06": [4, 2, -1], "charge_transition_levels": [{"transition": "(+4/+2)", "above_valence_band_eV": {"HSE06": 0.42, "PBE0": 0.78, "r2SCAN": -0.6, "r2SCAN_in_the_large_cell": -0.63}, "below_conduction_band_in_HSE06_eV": 2.11}, {"transition": "(+2/-1)", "above_valence_band_eV": {"HSE06": 1.15, "PBE0": 1.52, "r2SCAN": 0.14, "r2SCAN_in_the_large_cell": 0.13}, "below_conduction_band_in_HSE06_eV": 1.38}], "levels_of_metastable_charges_between": [{"transition": "(+4/+3)", "above_valence_band_eV": {"HSE06": 0.49, "r2SCAN": -0.43}, "below_conduction_band_in_HSE06_eV": 2.04}, {"transition": "(+3/+2)", "above_valence_band_eV": {"HSE06": 0.35, "r2SCAN": -0.76}, "below_conduction_band_in_HSE06_eV": 2.18}, {"transition": "(+2/+1)", "above_valence_band_eV": {"HSE06": 1.25, "r2SCAN": 0.31}, "below_conduction_band_in_HSE06_eV": 1.28}, {"transition": "(+1/0)", "above_valence_band_eV": {"HSE06": 1.27, "r2SCAN": -0.19}, "below_conduction_band_in_HSE06_eV": 1.27}, {"transition": "(0/-1)", "above_valence_band_eV": {"HSE06": 0.93, "r2SCAN": 0.29}, "below_conduction_band_in_HSE06_eV": 1.6}], "levels_at_or_just_beyond_an_edge_in_HSE06": [{"transition": "(-1/-2)", "above_valence_band_eV": {"HSE06": 2.82, "PBE0": 3.21, "r2SCAN": 1.84, "r2SCAN_in_the_large_cell": 1.82}, "below_conduction_band_in_HSE06_eV": -0.29, "below_conduction_band_in_PBE0_eV": 0.01}], "parts_alone": {"Li_Zn": {"stable_charges_in_HSE06": [0, -1], "charge_transition_levels": [{"transition": "(0/-1)", "above_valence_band_eV": {"HSE06": 0.13, "PBE0": 0.5}, "below_conduction_band_in_HSE06_eV": 2.4}]}, "N_O": {"stable_charges_in_HSE06": [3, 0, -1], "charge_transition_levels": [{"transition": "(+3/0)", "above_valence_band_eV": {"HSE06": 0.49, "PBE0": 0.86, "r2SCAN": -0.55, "r2SCAN_in_the_large_cell": -0.56}, "below_conduction_band_in_HSE06_eV": 2.04}, {"transition": "(0/-1)", "above_valence_band_eV": {"HSE06": 1.39, "PBE0": 1.76, "r2SCAN": 0.65, "r2SCAN_in_the_large_cell": 0.64}, "below_conduction_band_in_HSE06_eV": 1.14}], "levels_of_metastable_charges_between": [{"transition": "(+3/+2)", "above_valence_band_eV": {"HSE06": 0.79, "PBE0": 1.16}, "below_conduction_band_in_HSE06_eV": 1.74}, {"transition": "(+2/+1)", "above_valence_band_eV": {"HSE06": 0.33, "PBE0": 0.7}, "below_conduction_band_in_HSE06_eV": 2.2}, {"transition": "(+1/0)", "above_valence_band_eV": {"HSE06": 0.35, "PBE0": 0.72, "r2SCAN": -0.1, "r2SCAN_in_the_large_cell": -0.1}, "below_conduction_band_in_HSE06_eV": 2.18}]}}, "states": [{"method": "HSE06", "charge": 6, "stable_for_fermi_levels_eV": null, "net_spin_μB": 0, "structure": "One Li lies between the sites, with 4 O at 1.91 to 2.10 Å, 1 N at 2.41 Å and 4 Zn at 2.50 to 2.72 Å. One N lies 0.49 Å from a 4-fold site of Zn, with 3 O at 1.23 to 1.26 Å. A 4-fold site of O is empty, 2.57 Å from the Li and 2.43 Å from the N. Those two atoms are 2.41 Å apart. Of the host's other atoms, these have drawn apart: Zn–O from 1.97 to 2.98 Å, Zn–O from 1.98 to 2.73 Å, O–Zn from 1.97 to 2.98 Å, Zn–O from 1.97 to 2.90 Å and Zn–O from 1.97 to 2.76 Å, and 1 more pairs.", "energy_eV": {"HSE06": 3298.842}, "of_which_Kumagai_Oba_correction_eV": 5.517}, {"method": "HSE06", "charge": 4, "stable_for_fermi_levels_eV": [0.0, 0.42], "net_spin_μB": 0, "structure": "One Li lies between the sites, with 4 O at 1.79 to 2.14 Å, 1 N at 2.37 Å and 1 Zn at 2.46 Å. One N lies between the sites, with 2 O at 1.22 to 1.26 Å, 1 Zn at 2.21 Å and 1 Li at 2.37 Å. One O lies between the sites, with 1 N at 1.22 Å, 1 O at 2.10 Å, 1 Li at 2.14 Å and 1 Zn at 2.33 Å. A 4-fold site of O is empty, 3.12 Å from the Li, 1.30 Å from the N and 1.33 Å from the O. A 4-fold site of Zn is empty, 1.15 Å from the Li, 1.30 Å from the N and 1.13 Å from the O. A 4-fold site of O is empty, 1.93 Å from the Li, 2.80 Å from the N and 1.88 Å from the O. Of the host's other atoms, these have drawn apart: Zn–O from 1.98 to 3.10 Å.", "energy_eV": {"HSE06": 3297.392}, "of_which_Kumagai_Oba_correction_eV": 2.27, "nearest_atoms": ["Li -0.34 -0.37 -1.47", "N 0.68 -0.67 0.64", "O -0.01 0.33 0.52", "O 1.14 -1.14 -0.43", "O -1.79 -1.35 -1.10", "O -0.15 -0.38 -3.42", "Zn 1.78 -1.51 2.36", "Zn -0.12 1.81 2.32", "Zn -2.07 -1.52 2.37", "Zn 1.87 2.65 -0.19", "Zn -2.11 2.64 -0.21", "Zn -1.90 -1.43 -3.05", "Zn -0.11 1.54 -3.61", "O 3.20 -0.37 1.67"], "next_state_found": {"method": "HSE06", "higher_by_eV": {"HSE06": 0.06}, "net_spin_μB": 0, "structure": "One Li lies between the sites, with 3 O at 1.79 to 1.99 Å, 1 N at 1.99 Å and 1 Zn at 2.41 Å. One N lies 0.78 Å from a 4-fold site of Zn, with 2 O at 1.24 to 1.25 Å and 1 Li at 1.99 Å. A 4-fold site of O is empty, 2.00 Å from the Li and 2.06 Å from the N. Those two atoms are 1.99 Å apart. Of the host's other atoms, these have drawn apart: Zn–O from 1.97 to 2.64 Å, Zn–O from 1.98 to 3.31 Å and O–Zn from 1.97 to 2.63 Å."}}, {"method": "HSE06", "charge": 3, "stable_for_fermi_levels_eV": null, "net_spin_μB": 1, "structure": "One Li lies between the sites, with 3 O at 1.78 to 1.96 Å, 1 N at 1.93 Å and 1 Zn at 2.44 Å. One N lies 0.87 Å from a 4-fold site of Zn, with 2 O at 1.35 Å and 1 Li at 1.93 Å. A 4-fold site of O is empty, 2.12 Å from the Li and 2.01 Å from the N. Those two atoms are 1.93 Å apart. Of the host's other atoms, these have drawn apart: Zn–O from 1.98 to 3.15 Å. Its largest moments, in μB, are 0.63 on N, 0.14 on O and 0.14 on O.", "energy_eV": {"HSE06": 3297.881}, "of_which_Kumagai_Oba_correction_eV": 1.246}, {"method": "HSE06", "charge": 2, "stable_for_fermi_levels_eV": [0.42, 1.15], "net_spin_μB": 2, "structure": "One O lies between the sites, with 1 N at 1.23 Å, 1 Li at 1.91 Å, 5 Zn at 2.48 to 3.09 Å and 4 O at 2.86 to 2.99 Å. One Li lies 0.84 Å from a 4-fold site of Zn, with 3 O at 1.81 to 1.91 Å and 2 Zn at 2.65 Å. One N lies on a 4-fold site of O, with 1 O at 1.23 Å and 3 Zn at 2.21 to 2.23 Å. A 4-fold site of O is empty, 1.86 Å from the O, 2.26 Å from the Li and 3.07 Å from the N. Its largest moments, in μB, are 1.03 on N and 0.70 on O.", "energy_eV": {"HSE06": 3298.227}, "of_which_Kumagai_Oba_correction_eV": 0.499, "nearest_atoms": ["O 0.00 0.12 0.48", "Li 0.00 -0.98 -1.08", "N 0.00 -0.43 1.58", "O -1.70 -1.60 -1.07", "O 1.70 -1.60 -1.07", "Zn -1.74 -1.59 2.29", "Zn 1.74 -1.59 2.29", "Zn 0.00 1.63 2.45", "Zn 1.97 2.41 -0.17", "Zn -1.97 2.41 -0.17", "O 0.00 -0.64 -3.50", "Zn 0.00 1.26 -3.49", "Zn 1.71 -1.58 -3.02", "Zn -1.71 -1.58 -3.02"], "next_state_found": {"method": "HSE06", "higher_by_eV": {"HSE06": 0.03}, "net_spin_μB": 2, "structure": "One O lies between the sites, with 1 N at 1.24 Å, 1 Li at 1.96 Å, 4 Zn at 2.42 to 2.99 Å and 3 O at 2.79 to 3.09 Å. One Li lies 0.53 Å from a 4-fold site of Zn, with 3 O at 1.79 to 1.96 Å and 1 N at 2.13 Å. One N lies 0.94 Å from a 4-fold site of O, with 1 O at 1.24 Å, 1 Li at 2.13 Å and 2 Zn at 2.21 to 2.26 Å. A 4-fold site of O is empty, 1.15 Å from the O, 2.29 Å from the Li and 2.38 Å from the N. Its largest moments, in μB, are 1.16 on N and 0.58 on O."}}, {"method": "HSE06", "charge": 1, "stable_for_fermi_levels_eV": null, "net_spin_μB": 1, "structure": "One O lies between the sites, with 1 N at 1.37 Å, 1 Li at 1.97 Å and 2 Zn at 2.12 to 2.14 Å. One Li lies 0.39 Å from a 4-fold site of Zn, with 3 O at 1.82 to 1.97 Å and 1 N at 2.09 Å. One N lies 0.98 Å from a 4-fold site of O, with 1 O at 1.37 Å, 2 Zn at 2.00 to 2.01 Å and 1 Li at 2.09 Å. A 4-fold site of O is empty, 1.06 Å from the O, 2.18 Å from the Li and 2.40 Å from the N. Its largest moments, in μB, are 0.67 on N and 0.22 on O.", "energy_eV": {"HSE06": 3299.478}, "of_which_Kumagai_Oba_correction_eV": 0.086}, {"method": "HSE06", "charge": 0, "stable_for_fermi_levels_eV": null, "net_spin_μB": 2, "structure": "One N lies on a 4-fold site of O, with 3 Zn at 1.99 to 2.14 Å and 1 Li at 2.50 Å. One Li lies 0.32 Å from a 4-fold site of Zn, with 3 O at 1.89 Å. Those two atoms are 2.50 Å apart. Its largest moments, in μB, are 1.55 on N.", "energy_eV": {"HSE06": 3300.743}, "of_which_Kumagai_Oba_correction_eV": 0}, {"method": "HSE06", "charge": -1, "stable_for_fermi_levels_eV": [1.15, 2.53], "net_spin_μB": 1, "structure": "One N lies on a 4-fold site of O, with 3 Zn at 1.92 Å and 1 Li at 2.32 Å. One Li lies on a 4-fold site of Zn, with 3 O at 1.92 Å and 1 N at 2.32 Å. Those two atoms are 2.32 Å apart. Its largest moments, in μB, are 0.84 on N.", "energy_eV": {"HSE06": 3301.67}, "of_which_Kumagai_Oba_correction_eV": 0.262, "nearest_atoms": ["N 0.00 0.00 1.16", "Li 0.00 0.00 -1.16", "O -1.62 0.93 -1.62", "O 0.00 -1.87 -1.62", "O 1.62 0.93 -1.62", "Zn 1.63 0.94 1.56", "Zn -1.63 0.94 1.56", "Zn 0.00 -1.88 1.56"]}, {"method": "HSE06", "charge": -2, "stable_for_fermi_levels_eV": null, "net_spin_μB": 0, "structure": "One Li lies on a 4-fold site of Zn, with 1 N at 1.94 Å and 3 O at 2.00 to 2.01 Å. One N lies on a 4-fold site of O, with 3 Zn at 1.88 to 1.89 Å and 1 Li at 1.94 Å. Those two atoms are 1.94 Å apart.", "energy_eV": {"HSE06": 3304.489}, "of_which_Kumagai_Oba_correction_eV": 0.908}], "search": {"charges_tried": [-4, -3, -2, -1, 0, 1, 2, 3, 4, 5, 6], "r2SCAN_relaxations_in_the_small_cell": 608, "r2SCAN_relaxations_in_the_main_cell": 68, "HSE06_relaxations": 39}, "host_crystal": {"lattice": "relaxed in r²SCAN", "primitive_cell_Å": ["3.2351 0.0000 0.0000", "-1.6176 2.8017 0.0000", "0.0000 0.0000 5.2112"], "atoms_Å": ["Zn 0.0000 1.8678 5.2096", "Zn 1.6176 0.9339 2.6040", "O 0.0000 1.8678 1.9767", "O 1.6176 0.9339 4.5823"], "static_permittivity_in_r2SCAN_xx_yy_zz": [8.8, 8.8, 9.7], "supercells": {"small": {"atoms": 72, "nearest_image_Å": 10}, "main": {"atoms": 140, "nearest_image_Å": 12.4, "matrix": [[2, 4, -1], [1, -3, -1], [-4, -3, -1]], "k_point": [0.23, -0.23, 0.25]}, "large": {"atoms": 280, "nearest_image_Å": 16}}}, "notes_on_the_results": {"notes_with_values_in_HSE06_unless_they_name_another_method": ["Li_Zn–N_O(+4) has more of the host's atoms off their sites than at -2, so its further carriers may be held by the rearranged host as much as by the defect.", "Li_Zn–N_O(+2) has more of the host's atoms off their sites than at -2, so its further carriers may be held by the rearranged host as much as by the defect.", "Li_Zn(0) has a state whose carrier is too diffuse for this cell (36% of it is on the far half of the atoms), which isn't counted. As the cell gives it, it would be stable by up to 0.06 eV, so a level near that band may be missing.", "HSE06 probably holds Li_Zn's hole far too weakly. Published DFT with a correction for holes (Lany and Zunger, 2009, arXiv:0905.0018) finds a deep acceptor, with the hole on one O and (0/-1) at 0.86 eV above the valence band. If so, whatever rests on neutral Li_Zn, or on a Fermi level at that band, is off by as much as the levels differ.", "N_O(+3) has more of the host's atoms off their sites than at -1, so its further carriers may be held by the rearranged host as much as by the defect."]}, "run_times": ["search of many r²SCAN relaxations, four at a time, in the small cell, 13 runs (72 atoms): 331 to 2,761 s each on 16 vCPUs (AMD EPYC).", "r²SCAN relaxation, in the main cell, 74 runs: 40 to 313 s each on 8 vCPUs (AMD EPYC, Intel Xeon).", "HSE06 band edges, in the primitive cell (4 atoms): 8 s on 32 vCPUs (AMD EPYC).", "r²SCAN band edges, in the primitive cell, 2 runs (4 atoms): 5 to 10 s each on 32 vCPUs (AMD EPYC).", "HSE06 relaxation, in the main cell, 40 runs: 5 to 45 s each on one H100.", "r²SCAN relaxation, in the large cell: 57 s on 32 vCPUs (AMD EPYC).", "r²SCAN relaxation, in the large cell, 4 runs: 5 to 10 s each on one H100.", "PBE0 relaxation, in the main cell, 5 runs: 5 to 9 s each on one H100.", "PBE0 band edges, in the primitive cell (4 atoms): 7 s on 32 vCPUs (AMD EPYC)."]}